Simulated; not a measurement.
{"formula": "Ba2SrAs2", "space_group": "P2_1/c", "property": "refractive index and optical absorption", "method": {"name": "r²SCAN+rVV10 by independent particles, moved to HSE06's gap, without excitons, local fields, phonons or spin–orbit coupling", "program": "dft", "known_error": "In our tests on 54 crystals with direct gaps over 1.2 eV, it missed the refractive index measured below the gap by 3% on average, while Abbe numbers were about a quarter too high, and absorption near the edge was often only half the measured."}, "notes": ["The onsets share the error of HSE06's gap. In our tests on 150 semiconductors to which it gave 1 to 4 eV, HSE06 missed the measured gap by 0.3 eV on average, and was up to about 1 eV too narrow in ionic ones.", "The remaining notes are on the crystal's structure and ground state.", "The gap in r²SCAN+rVV10 is typically 20 to 30% too narrow, by our tests."], "caution": "Some of these results are doubtful; see the notes after them.", "structure": {"cell": {"a": 10.569, "b": 8.391, "c": 8.432, "beta": 84.67}, "sites": [["Ba", "4e", 0.0725, 0.2246, 0.4692], ["Ba", "4e", 0.3047, 0.6908, 0.5372], ["Sr", "4e", 0.3799, 0.1133, 0.6658], ["As", "4e", 0.1257, 0.5596, 0.2636], ["As", "4e", 0.372, 0.0625, 0.3067]], "relaxed_in": "r²SCAN+rVV10", "starting_structure": "a calculated one from the Alexandria database"}, "values": {"refractive_index_at_long_wavelengths": 2.74, "electronic_permittivity": 7.51, "refractive_index_at_589_nm": 3.58, "refractive_index_at_589_nm_by_polarisation": {"along b": 3.54, "at 17° from a": 3.55, "at 12° from c": 3.65}, "birefringence_at_long_wavelengths": 0.073, "birefringence_at_589_nm": 0.113, "abbe_number": null, "onset_of_direct_absorption_at_1_per_μm_eV": 1.97, "onset_above_band_gap_eV": 0.07, "onset_of_direct_absorption_at_10_per_μm_eV": 2.27, "direct_absorption_at_589_nm_per_μm": 5.4, "efficiency_of_an_ideal_solar_cell_0.5_μm_thick_by_direct_absorption_percent": 22.4}, "ground_state": {"method": "r²SCAN+rVV10", "program": "dft", "energy_above_hull_meV_per_atom": 38, "magnetic_order": "none"}, "notes_on_the_results": {"notes": ["Every transition is moved up by 0.22 eV, which makes the least direct gap 1.96 eV, as in HSE06. The band gap in HSE06 is 1.90 eV, and without phonons nothing is absorbed between the two.", "The transition across r²SCAN+rVV10's least direct gap, at Γ, is weak: its Kane energy 2|p|²/m is 0.12 eV, as a mean over polarisations. The first transition at that point whose mean Kane energy is 1 eV or more lies 0.17 eV higher.", "Some polarisation reaches 1 per μm at 1.96 eV, and at 2.12 eV all of them do, a spread of 0.16 eV. The first polarisation lies at 20° from a and the last at 9° from c, 84° apart.", "Up to 9 eV, the mean ε₂, smoothed by 0.1 eV, has a peak of 10 at 3.2 eV.", "Light of 589 nm lies above the direct gap, so the index there is the real part of a complex one, which we haven't tested and which can change fast with the wavelength. The mean index rises by 0.4019 from 656 to 486 nm, for an Abbe number of 6.4, which doesn't count, since the crystal absorbs at or near those wavelengths.", "Sunlight (AM1.5G) offers 17.0 mA/cm² above the band gap of 1.90 eV, of which a film 500 nm thick on a mirror, with no reflection at its front, absorbs 15.3 by direct transitions. With only the radiative loss of a perfect absorber with that gap, a film's efficiency would be 22.4%.", "The remaining notes are on the crystal's structure and ground state.", "The crystal's relaxation moved far from the starting structure."]}, "run_times": {"this_property": ["HSE06 single point with band energies (20 atoms, 18 k-points, bands at 6 k-points): 36 s on 32 vCPUs (AMD EPYC).", "r²SCAN+rVV10 single point with independent-particle optics (20 atoms, 30 k-points, 305 bands, k·p interpolation between the k-points): 72 s on 16 vCPUs (AMD EPYC).", "r²SCAN+rVV10 single point with independent-particle optics (20 atoms, 30 k-points, 1 k-point for the optics, 102 empty bands): 32 s on 16 vCPUs (AMD EPYC).", "Together these used 47 vCPU-minutes."]}}